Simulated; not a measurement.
{"formula": "EuPdIn2", "space_group": "Cmcm", "property": "Bader charges", "method": {"name": "r²SCAN, with Bader's analysis of the density", "program": "our DFT code", "known_error": "In our tests on over 100 crystals, our DFT code's and VASP's mean charges of an element differed by 0.01 e in the median, and by about 0.3 e at most, in perchlorates, where our DFT code's match a calculation with all the electrons."}, "notes": ["A Bader charge is not an oxidation state: in a salt it's usually smaller, and in an alloy it also counts how the atoms share the space.", "Our own script averages the atoms' charges, and gives any maximum of the density on a bond between two like atoms of a non-metal or metalloid to those atoms.", "Electrons between the atoms, as in an electride, count as an atom's unless the density has a maximum there.", "The remaining notes are on the crystal's structure and ground state.", "r²SCAN puts Eu's filled 4f levels too high, which narrows the gap of a compound of divalent Eu or closes it, and its volume can be 5% too small.", "r²SCAN can choose the wrong magnetic order in a metal."], "caution": "The crystal's structure or ground state is in some doubt; see the notes after the results.", "values": {"mean_charges_e": {"Eu": 1.27, "Pd": -1.07, "In": -0.1}, "mean_basin_volumes_Å3": {"Eu": 21.0, "Pd": 23.4, "In": 24.9}}, "structure": {"cell": {"a": 4.555, "b": 10.58, "c": 7.827}, "sites": [["Eu", "4c", 0, 0.0653, 0.25], ["Pd", "4c", 0, 0.7836, 0.25], ["In", "8f", 0, 0.3533, 0.053]], "relaxed_in": "r²SCAN", "starting_structure": "a calculated one from the Materials Project"}, "ground_state": {"method": "r²SCAN", "program": "our DFT code", "energy_above_hull_meV_per_atom": 0, "magnetic_order": "ferromagnetic"}, "notes_on_the_results": {"notes": ["The remaining notes are on the crystal's structure and ground state.", "Learned potentials relaxed some other structures of this formula and put them higher, and DFT didn't calculate them, so one may still be lower."]}, "run_times": {"this_property": ["Our DFT code, r²SCAN single point with Bader charges (8 atoms, 1,024 k-points, spin-polarised): 66 s on 16 vCPUs (AMD EPYC)."]}}